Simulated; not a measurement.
{"formula": "Ba3PtSe2", "space_group": "Immm", "property": "large polarons", "method": {"name": "r²SCAN+rVV10, by Fröhlich's model and Feynman's solution of it, from the band masses, the Born charges and the vibrations at Γ, with the response to a field in r²SCAN", "program": "dft", "known_error": "In our tests on six simple semiconductors and halides, the electrons' coupling lay within 20% of the value that follows from measurements in five (listed by Devreese, arXiv:cond-mat/0004497) and was half of it in CuCl (whose measured phonon we took from memory), and holes, edges of d or f bands and compounds of Pb, Bi or Po weren't tested."}, "notes": ["Spin–orbit coupling is left out. Where an edge is made of the levels of Pt or Se, other than s levels, it can change that carrier's mass severalfold, and the other values change with the mass.", "Masses are in electron masses, at the polar phonons' energy from each band edge, and α is the Fröhlich coupling. The model leaves out short-range forces, which can trap a carrier whatever its α.", "Here k is in the reciprocal vectors of the cell that is given.", "The remaining notes are on the crystal's structure and ground state.", "The gap in r²SCAN+rVV10 is typically 20 to 30% too narrow, by our tests.", "With spin–orbit coupling a gap in r²SCAN+rVV10 is usually too narrow, so it needn't be nearer the real one than the gap without."], "structure": {"cell": {"a": 4.607, "b": 6.529, "c": 13.842}, "sites": [["Ba", "2a", 0, 0, 0], ["Ba", "4i", 0, 0, 0.3384], ["Pt", "2d", 0.5, 0, 0.5], ["Se", "4j", 0.5, 0, 0.1685]], "relaxed_in": "r²SCAN+rVV10", "starting_structure": "a calculated one from the Alexandria database"}, "values": {"electron_frohlich_coupling": null, "electron_polaron_binding_meV": null, "electron_polaron_mass_m_e": null, "hole_frohlich_coupling": null, "hole_polaron_binding_meV": null, "hole_polaron_mass_m_e": null, "mean_longitudinal_polar_phonon_meV": 18}, "ground_state": {"method": "r²SCAN+rVV10", "program": "dft", "energy_above_hull_meV_per_atom": 68, "magnetic_order": "none"}, "notes_on_the_results": {"notes": ["ε∞ is 6.01 and ε₀ is 14.4, and 1/ε∞ − 1/ε₀, as a mean over directions, is 0.0971. The longitudinal polar modes that screen most lie between 10 and 21 meV.", "Electrons, at the zone-boundary point k = (0.5, 0.5, 0): the conductivity mass is 0.68, and α uses ⟨√m⟩² = 0.71. Summed over the polar modes, α is 2.27, and with a mean phonon of 18 meV the length √(ħ/2mω) is 17.3 Å. The polaron is bound by 42.2 meV, and its mass is 1.1. None of these numbers for the electrons counts as a value, since in r²SCAN+rVV10 another valley at the zone-boundary point k = (0, 0.5, 0.5), or a flat stretch of the band, lies within 0.05 eV of their edge, and the model leaves that out.", "Holes, at the zone-boundary point k = (0, 0.5, 0.5): the conductivity mass is 0.57, and α uses ⟨√m⟩² = 0.63. Summed over the polar modes, α is 2.15, and with a mean phonon of 18 meV the length √(ħ/2mω) is 18.4 Å. The polaron is bound by 39.6 meV, and its mass is 0.91. With the band's anisotropy, the coupling is taken to add to the polaron's mass as α = 2.38 would in a round band. By direction and band, the masses run from about 0.32 to 1.3 or more, so one mass stands for them only roughly. None of these numbers for the holes counts as a value, since in r²SCAN+rVV10 another valley at the zone-boundary point k = (0, 0, 1), or a flat stretch of the band, lies within 0.05 eV of their edge, and the model leaves that out."]}, "run_times": {"this_property": ["r²SCAN+rVV10 finite-difference Γ-point phonons with their ground state (6 atoms, 64 k-points): 29 s on 16 vCPUs (Intel Xeon).", "r²SCAN DFPT permittivity and Born charges with their ground state (6 atoms, 64 k-points, 432-point k-mesh for the density and further k-points of its own for the field's response): 2.2 min on 4 vCPUs (AMD EPYC).", "r²SCAN+rVV10 single point with band energies, 7 runs (6 atoms, 48 k-points): from 7 s (bands at 16 k-points) to 27 s (bands at 91 k-points) on 4 vCPUs, summing to 85 s.", "Together these used 22 vCPU-minutes."]}}